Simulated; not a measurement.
{"formula": "In2Ga5", "space_group": "C2/m", "property": "relaxed structure and formation energy", "method": {"name": "r²SCAN", "program": "dft", "known_error": "On alloys and other crystals with few anions or none in our tests, it missed measured formation enthalpies by 0.05 eV per atom and volumes by 1.5% on average. Its competing phases and elements may have used any of our builds. Put on one zero, their energies agreed within 0.13 meV per atom in nine of ten, but about one magnetic run in fifty ended in another state."}, "notes": ["The hull is built from a list of measured and predicted phases of these elements, in the same method. Most of those were relaxed by a learned potential and then loosely by DFT, which in a few left the potential's cell as it was.", "The states at the Fermi level are averaged over about 0.1 eV.", "A label such as Ga1 counts that element's sites, in the structure's order.", "The formation energy is relative to tetragonal In and α-Ga.", "Our list of phases has no other structure of this formula, so none was compared."], "structure": {"cell": {"a": 11.651, "b": 4.226, "c": 7.117, "beta": 122.74}, "sites": [["In", "4i", 0.374, 0, 0.6674], ["Ga", "2a", 0, 0, 0], ["Ga", "4i", 0.0881, 0, 0.7121], ["Ga", "4i", 0.2624, 0, 0.1798]], "relaxed_in": "r²SCAN", "before_relaxation": {"source": "a calculated one from the Alexandria database", "space_group": "C2/m", "cell": {"a": 11.708, "b": 4.187, "c": 7.358, "beta": 121.37}, "sites": [["In", "4i", 0.3713, 0, 0.6553], ["Ga", "2a", 0, 0, 0], ["Ga", "4i", 0.0857, 0, 0.7058], ["Ga", "4i", 0.2579, 0, 0.1616]]}}, "values": {"formation_energy_eV_per_atom": 0.046, "energy_above_hull_meV_per_atom": 51, "cohesive_energy_eV_per_atom": 2.67, "band_gap_eV": 0.0, "states_at_fermi_level_per_eV_per_atom": 0.35, "unenhanced_sommerfeld_coefficient_mJ_per_K2_per_mol_of_atoms": 0.83, "density_g_per_cm3": 6.51, "volume_Å3_per_atom": 21.06, "magnetic_order": "none", "dimensions_of_bonding": 3, "is_polar": false, "nearest_neighbours_Å": {"Ga–Ga": 2.57, "In–Ga": 2.91}, "neighbours": {"In": "8 Ga at 2.91 to 3.51 Å and 2 In at 3.32 Å", "Ga1": "4 Ga (2 at 2.60 and 2 at 2.74 Å) and 4 In at 2.91 Å", "Ga2": "5 Ga at 2.57 to 2.81 Å and 3 In (2 at 3.15 and 1 at 3.51 Å)", "Ga3": "6 Ga (4 at 2.58 to 2.81 and 2 at 3.21 Å) and 3 In (1 at 2.98 and 2 at 3.17 Å)"}, "lowest_mixture_of_other_formulas": [{"formula": "Ga", "share_of_atoms": 0.714}, {"formula": "In", "space_group": "Cmce", "share_of_atoms": 0.286, "formation_energy_eV_per_atom": -0.019, "lies_below_the_elements_reference": true, "structure_is_by_analogy": true}], "energy_above_that_mixture_meV_per_atom": 51}, "notes_on_the_results": {"notes": ["DFT reaches this structure both by itself and after a learned potential has taken the relaxation's first steps. No distortion of lower symmetry was looked for, except any that an order of spins or orbitals brings, so the crystal may be unstable against one.", "The relaxed crystal is itself among the listed phases, one from Alexandria.", "No moments survive from a start with parallel spins."]}, "run_times": {"relaxation_and_ground_state": ["The learned potential PET-MAD, first guess at the structure, which DFT may not use (7 atoms): 21 s on 4 vCPUs (AMD EPYC).", "r²SCAN single point, 6 runs (7 atoms): from 7 s (225 k-points, light settings) to 13 s (240 k-points, spin-polarised, light settings) on 4 vCPUs (AMD EPYC), summing to 61 s.", "r²SCAN single point, 2 runs (7 atoms): 9 s (648 k-points) and 10 s (672 k-points) on 16 vCPUs (AMD EPYC).", "r²SCAN relaxation, 4 runs (7 atoms): from 10 s (240 k-points, 6 steps) to 19 s (672 k-points, 8 steps) on 16 vCPUs (AMD EPYC), summing to 53 s.", "r²SCAN relaxation (7 atoms, 108 k-points, 5 steps): 8 s on 4 vCPUs (AMD EPYC).", "r²SCAN single point with band energies (7 atoms, 288 k-points, bands at 418 k-points): 10 s on 16 vCPUs (AMD EPYC).", "Together these used 28 vCPU-minutes."]}}